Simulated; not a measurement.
{"material": "amorphous Al₇₇Ti₁₄Hf₉ oxide", "family": "optical oxide films and glasses", "design": {"base": "Al", "second": "Hf", "second_percent": 9, "third": "Ti", "third_percent": 14, "fourth": null, "fourth_percent": 0}, "nominal_atomic_percent": {"Al": 29.45, "Hf": 3.44, "O": 61.76, "Ti": 5.35}, "method": "One cell of this glass, which learned potentials quenched from the melt and DFT then relaxed. One cell's values scatter about the glass's. Springs kept the hot anions from pairing. So fast a quench leaves more disorder than a real glass has, and the composition may really crystallise or unmix. VASP then calculated the cells in r²SCAN+rVV10 at one k-point, without spin. A learned potential proposes how the ions follow a strain or a field, and directions in which it slides are pinned. That can leave one cell's modulus a fifth too high. The moduli are Voigt's averages, an upper bound. Neighbours are counted within 1.32 times the cation's usual distance to its three nearest anions, and their means are over the cations. The mean bond length averages each kind of bond's median. The formation energy is from the elements' crystals and molecules, with no correction. The electrons' responses are plain r²SCAN's. The spectrum is of independent electrons on a finer mesh, with the empty bands raised by HSE06's shift. Tauc's line is fitted where α is 30,000 to 200,000 per cm, and no gap is given where it ends well below the cells' lowest transitions. The index is at 633 nm, from ε∞ in a finite field, with that spectrum's dispersion.", "check_against_measurements": {"summary": "Against measurements on dense films and bulk glasses of oxides and oxynitrides, this method's mean error, and its root-mean-square error in a change, were: density 1% low and 5% (45 cases); Young's modulus 18% low and 21% (29 cases); index 1% high and 3% (34 cases); dielectric constant κ 3% low and 37% (76 cases); Tauc gap 13% low and 23% (31 cases, and 1 with no value). Over amorphous materials of all sorts, they were 1% high and 2% for 50 bond lengths, and 1% high and 13% for 53 coordination numbers. No formation energy or thermal conductivity was compared.", "properties": {"density": {"bar": "met", "least_change_taken_as_resolved": "12%"}, "Young's modulus": {"bar": "missed, with an error in a change of 21% (23% among films), against a bar of 11% and 64% for predicting no change", "least_change_taken_as_resolved": "26%"}, "refractive index": {"bar": "missed, with an error in a change of 4.1% among films, against a bar of 3.5% and 19% for predicting no change", "least_change_taken_as_resolved": "7%"}, "dielectric constant κ": {"bar": "missed, with an error in a change of 37% (45% among films), against a bar of 15% and 90% for predicting no change", "least_change_taken_as_resolved": "57%"}, "Tauc gap": {"bar": "missed, with an error in a change of 23%, against a bar of 9% and 39% for predicting no change", "least_change_taken_as_resolved": "26%"}, "mean bond length": {"bar": "missed, with an error in a change of 2.7% among films, against a bar of 2% and 22% for predicting no change", "least_change_taken_as_resolved": "4%"}, "mean coordination number": {"bar": "missed, with an error in a change of 13% (15% among films), against a bar of 10% and 69% for predicting no change", "least_change_taken_as_resolved": "17%"}}}, "atoms_in_the_cell": {"Al": 30, "Hf": 3, "O": 63, "Ti": 6}, "density_g_per_cm3": 3.976, "youngs_modulus_gpa": 162.608, "mean_coordination": 4.923, "mean_bond_length_angstrom": 1.861, "formation_energy_ev_per_atom": -3.277, "static_dielectric_constant": 9.992, "refractive_index": 1.841, "tauc_gap_ev": 4.458, "bulk_modulus_gpa": 133.847, "shear_modulus_gpa": 62.661, "electronic_dielectric_constant": 3.302, "hse06_gap_between_levels_at_gamma_ev": 4.191, "failures": [], "structure_from_the_learned_potential": {"cubic_cell_side_angstrom": 10.344, "positions_angstrom": {"Al": [[5.361, 7.466, 3.101], [6.521, 0.912, 6.138], [1.734, 2.142, 5.854], [5.622, 0.094, 0.29], [2.808, 3.647, 1.616], [6.07, 0.086, 3.451], [4.452, 6.415, 5.997], [10.146, 1.481, 9.618], [4.256, 7.92, 0.317], [9.208, 1.279, 6.967], [8.293, 8.157, 3.673], [9.83, 6.395, 2.358], [3.08, 1.263, 3.628], [2.344, 4.38, 4.284], [10.171, 3.285, 2.075], [7.028, 8.558, 6.675], [8.966, 6.65, 8.579], [8.871, 6.149, 5.572], [7.624, 7.765, 0.504], [3.433, 5.147, 9.523], [1.133, 4.963, 7.139], [2.417, 7.681, 8.112], [0.314, 4.65, 10.169], [9.715, 9.718, 1.438], [0.798, 7.84, 10.311], [7.669, 1.743, 1.248], [1.055, 7.307, 5.131], [10.001, 9.08, 7.507], [2.309, 7.308, 2.808], [8.61, 3.784, 7.787]], "Hf": [[3.69, 9.249, 5.589], [6.112, 5.71, 8.321], [5.703, 2.928, 9.711]], "O": [[6.846, 1.247, 9.967], [4.602, 7.535, 4.65], [5.438, 2.202, 6.609], [0.079, 2.928, 0.339], [10.325, 0.333, 8.083], [2.355, 0.451, 5.289], [1.51, 0.597, 2.925], [3.293, 1.889, 1.899], [1.045, 9.453, 0.937], [0.233, 8.898, 5.814], [3.703, 4.519, 2.917], [6.731, 3.309, 1.2], [7.127, 3.955, 8.772], [5.998, 3.536, 4.028], [8.504, 8.164, 7.766], [5.629, 9.708, 6.123], [2.641, 7.735, 9.905], [4.731, 6.408, 9.759], [3.527, 4.943, 5.599], [7.929, 0.033, 6.755], [7.51, 6.526, 9.614], [9.19, 0.869, 0.746], [4.6, 4.239, 8.499], [10.223, 6.338, 9.78], [2.826, 7.472, 6.345], [2.083, 4.615, 0.25], [6.345, 0.676, 1.864], [1.2, 3.85, 5.747], [5.79, 5.102, 6.283], [1.952, 8.574, 4.061], [2.382, 5.774, 8.153], [3.178, 2.671, 4.71], [6.036, 5.98, 2.478], [10.328, 4.316, 8.33], [8.287, 2.749, 6.22], [8.284, 7.255, 2.102], [9.434, 9.563, 3.218], [3.9, 9.789, 0.672], [9.012, 2.212, 8.474], [0.768, 8.182, 8.459], [3.902, 7.542, 2.054], [8.473, 4.734, 4.541], [1.39, 3.533, 2.843], [6.044, 8.65, 0.308], [1.848, 6.089, 4.004], [1.715, 1.121, 9.892], [5.644, 7.386, 7.21], [7.781, 7.625, 5.321], [9.155, 8.609, 0.2], [2.441, 2.12, 7.454], [0.96, 7.13, 1.692], [0.075, 1.281, 5.518], [3.16, 9.517, 7.673], [6.586, 8.753, 3.279], [8.284, 5.566, 7.265], [9.783, 6.992, 4.058], [6.995, 1.156, 4.467], [4.407, 3.947, 0.646], [4.503, 1.24, 9.378], [8.738, 2.485, 2.782], [4.352, 0.038, 3.823], [0.215, 6.279, 6.347], [9.763, 4.893, 1.547]], "Ti": [[4.91, 3.622, 5.62], [5.473, 4.337, 2.288], [7.87, 3.087, 4.373], [2.96, 0.827, 8.493], [2.382, 0.373, 1.103], [0.6, 10.147, 4.426]]}}, "structure_relaxed_by_dft": {"cubic_cell_side_angstrom": 10.331, "positions_angstrom": {"Al": [[5.353, 7.453, 3.097], [6.537, 0.917, 6.147], [1.746, 2.146, 5.855], [5.61, 0.086, 0.282], [2.805, 3.64, 1.613], [6.063, 0.088, 3.446], [4.451, 6.41, 5.993], [10.139, 1.478, 9.609], [4.243, 7.904, 0.314], [9.218, 1.294, 6.955], [8.281, 8.149, 3.672], [9.815, 6.391, 2.36], [3.079, 1.259, 3.628], [2.345, 4.381, 4.275], [10.154, 3.28, 2.079], [7.012, 8.54, 6.671], [8.968, 6.639, 8.561], [8.857, 6.14, 5.557], [7.617, 7.749, 0.501], [3.427, 5.136, 9.509], [1.13, 4.961, 7.136], [2.403, 7.674, 8.098], [0.308, 4.642, 10.164], [9.705, 9.701, 1.44], [0.786, 7.834, 10.296], [7.654, 1.735, 1.226], [1.07, 7.301, 5.141], [9.962, 9.081, 7.499], [2.3, 7.312, 2.803], [8.599, 3.78, 7.778]], "Hf": [[3.689, 9.239, 5.585], [6.107, 5.702, 8.316], [5.686, 2.915, 9.677]], "O": [[6.833, 1.229, 9.929], [4.598, 7.531, 4.648], [5.446, 2.203, 6.616], [0.077, 2.923, 0.345], [0.017, 0.342, 8.074], [2.349, 0.456, 5.289], [1.513, 0.595, 2.926], [3.298, 1.886, 1.9], [1.048, 9.447, 0.934], [0.227, 8.894, 5.81], [3.709, 4.506, 2.912], [6.718, 3.294, 1.181], [7.118, 3.943, 8.754], [5.991, 3.526, 4.012], [8.477, 8.15, 7.759], [5.633, 9.704, 6.13], [2.629, 7.724, 9.889], [4.725, 6.396, 9.754], [3.535, 4.943, 5.583], [7.954, 0.032, 6.745], [7.509, 6.51, 9.602], [9.174, 0.861, 0.741], [4.589, 4.233, 8.475], [10.208, 6.324, 9.775], [2.79, 7.466, 6.322], [2.078, 4.605, 0.248], [6.325, 0.677, 1.855], [1.208, 3.852, 5.743], [5.793, 5.095, 6.267], [1.945, 8.576, 4.057], [2.385, 5.768, 8.137], [3.179, 2.67, 4.706], [6.035, 5.971, 2.469], [10.309, 4.318, 8.322], [8.272, 2.747, 6.214], [8.271, 7.25, 2.1], [9.422, 9.554, 3.219], [3.89, 9.763, 0.658], [9.011, 2.211, 8.466], [0.746, 8.171, 8.443], [3.894, 7.534, 2.057], [8.459, 4.723, 4.526], [1.392, 3.518, 2.846], [6.038, 8.63, 0.304], [1.853, 6.089, 3.998], [1.71, 1.13, 9.894], [5.619, 7.374, 7.201], [7.761, 7.611, 5.313], [9.151, 8.591, 0.197], [2.442, 2.131, 7.461], [0.949, 7.133, 1.692], [0.083, 1.301, 5.507], [3.161, 9.495, 7.663], [6.576, 8.743, 3.277], [8.27, 5.558, 7.247], [9.769, 6.984, 4.059], [6.989, 1.154, 4.468], [4.395, 3.938, 0.631], [4.47, 1.235, 9.373], [8.72, 2.473, 2.769], [4.347, 0.033, 3.822], [0.207, 6.271, 6.342], [9.749, 4.887, 1.56]], "Ti": [[4.911, 3.62, 5.614], [5.474, 4.326, 2.271], [7.862, 3.073, 4.362], [2.932, 0.815, 8.487], [2.384, 0.374, 1.111], [0.597, 10.133, 4.429]]}}, "run_times": ["melt and quench on the learned potential PET-MAD-S 1.6, 6 runs (102 atoms): 3,788 to 5,838 s each on 4 vCPUs (AMD EPYC, Intel Xeon).", "r²SCAN+rVV10 relaxation in VASP, 6 runs (102 atoms): 234 to 709 s each on 16 vCPUs (AMD EPYC, Intel Xeon).", "r²SCAN response to a field in VASP, 4 runs (102 atoms): 608 to 1,109 s each on 16 vCPUs (AMD EPYC, Intel Xeon).", "r²SCAN+rVV10 force constants in VASP, 4 runs (102 atoms): 480 to 879 s each on 16 vCPUs (AMD EPYC, Intel Xeon).", "r²SCAN+rVV10 elastic constants in VASP, 6 runs (102 atoms): 699 to 1,951 s each on 16 vCPUs (AMD EPYC, Intel Xeon).", "HSE06 levels in VASP, 4 runs (102 atoms): 92 to 131 s each on 16 vCPUs (Intel Xeon).", "r²SCAN optical spectrum in VASP, 4 runs (102 atoms): 358 to 566 s each on 16 vCPUs (AMD EPYC, Intel Xeon)."]}